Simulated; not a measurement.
{"material": "amorphous Al₈₈Ti₁₂ oxide", "family": "amorphous high-κ oxides", "design": {"base": "Al", "second": "Ti", "second_percent": 12, "third": null, "third_percent": 0, "fourth": null, "fourth_percent": 0, "nitrogen": 0}, "nominal_atomic_percent": {"Al": 34.38, "O": 60.94, "Ti": 4.69}, "method": "The learned potential PET-MAD-S 1.6 cooled 6 melts of about 99 atoms (starting temperature 3000 to 3300 K) at 66 to 73 K/ps, with its pressure corrected to DFT's, to 45% of their starting temperature, and then to 300 K in a few ps. r²SCAN+rVV10 then relaxed each glass's atoms and volume at 0 K. Springs kept the hot anions from pairing. So fast a quench leaves more disorder than a real glass has, and the composition may really crystallise or unmix. VASP then calculated the cells in r²SCAN+rVV10 at one k-point, without spin. A cell counts as relaxed if no force is over 0.15 eV/Å. A learned potential proposes how the ions follow a strain or a field, and directions in which it slides are pinned. That can leave one cell's modulus a fifth too high. The moduli are Voigt's averages, an upper bound. Neighbours are counted within 1.32 times the cation's usual distance to its three nearest anions, and their means are over the cations. The mean bond length averages each kind of bond's median. The formation energy is from the elements' crystals and molecules, whose runs had their own cutoff and k-meshes, with no correction. The electrons' responses are plain r²SCAN's. The spectrum is of independent electrons on a finer mesh, with the empty bands raised by HSE06's shift. Tauc's line is fitted where α is 30,000 to 200,000 per cm, and no gap is given where it ends well below the cells' lowest transitions. The index is at 633 nm, from ε∞ in a finite field, with that spectrum's dispersion.", "check_against_measurements": {"summary": "Against measurements on dense films and bulk glasses of oxides and oxynitrides, this method's mean error, and its root-mean-square error in a change, were: density 1% low and 5% (45 cases); Young's modulus 18% low and 21% (29 cases); index 1% high and 3% (34 cases); dielectric constant κ 3% low and 37% (76 cases); Tauc gap 13% low and 23% (31 cases, and 1 with no value). Over amorphous materials of all sorts, they were 1% high and 2% for 50 bond lengths, and 1% high and 13% for 53 coordination numbers. No formation energy or thermal conductivity was compared.", "properties": {"density": {"bar": "met", "least_change_taken_as_resolved": "12%"}, "Young's modulus": {"bar": "missed, with an error in a change of 21% (23% among films), against a bar of 11% and 64% for predicting no change", "least_change_taken_as_resolved": "26%"}, "refractive index": {"bar": "missed, with an error in a change of 4.1% among films, against a bar of 3.5% and 19% for predicting no change", "least_change_taken_as_resolved": "7%"}, "dielectric constant κ": {"bar": "missed, with an error in a change of 37% (45% among films), against a bar of 15% and 90% for predicting no change", "least_change_taken_as_resolved": "57%"}, "Tauc gap": {"bar": "missed, with an error in a change of 23%, against a bar of 9% and 39% for predicting no change", "least_change_taken_as_resolved": "26%"}, "mean bond length": {"bar": "missed, with an error in a change of 2.7% among films, against a bar of 2% and 22% for predicting no change", "least_change_taken_as_resolved": "4%"}, "mean coordination number": {"bar": "missed, with an error in a change of 13% (15% among films), against a bar of 10% and 69% for predicting no change", "least_change_taken_as_resolved": "17%"}}}, "density_g_per_cm3": {"mean": 3.298, "standard_error": 0.027, "cells": 6}, "youngs_modulus_gpa": {"mean": 166.942, "standard_error": 6.349, "cells": 6}, "refractive_index": {"mean": 1.775, "standard_error": 0.007, "cells": 4}, "static_dielectric_constant": {"mean": 9.964, "standard_error": 0.148, "cells": 4}, "tauc_gap_ev": {"mean": 4.307, "standard_error": 0.129, "cells": 4}, "mean_coordination": {"mean": 4.733, "standard_error": 0.022, "cells": 6}, "mean_bond_length_angstrom": {"mean": 1.829, "standard_error": 0.002, "cells": 6}, "formation_energy_ev_per_atom": {"mean": -3.239, "standard_error": 0.004, "cells": 6}, "reuss_lower_bound_on_youngs_modulus_gpa": 158.194, "neighbours": {"Al": {"O": {"number": 4.662, "median_distance_angstrom": 1.815}}, "O": {"Al": {"number": 2.627, "median_distance_angstrom": 1.815}, "Ti": {"number": 0.406, "median_distance_angstrom": 1.92}}, "Ti": {"O": {"number": 5.25, "median_distance_angstrom": 1.92}}}, "spectrum": {"note": "Near and below the gap it includes the defect states that so fast a quench leaves.", "photon_energy_ev": [3.3, 3.8, 4.3, 4.8, 5.3, 5.8, 6.3, 6.8, 7.3], "epsilon_2": [0.0, 0.0, 0.009, 0.109, 0.374, 0.767, 1.129, 1.204, 1.389]}, "notes_on_the_results": {"remarks": ["HSE06's highest filled and lowest empty levels at Γ, which may be a defect's, lie 4.29, 4.51, 3.91, 4.45 eV apart in the cells. It puts the six levels on each side of the gap 1.33 eV further apart, on average, than r²SCAN does.", "Tauc's line is fitted to the cells' mean r²SCAN spectrum of independent electrons, raised by that much, where α is 30,000 to 200,000 cm⁻¹. α first reaches 10,000 cm⁻¹ at 4.75 eV and 100,000 cm⁻¹ at 5.75 eV.", "The cells' own indices are 1.789, 1.767, 1.759, 1.785, and those cells' mean density is 3.303 g/cm³."]}, "run_times": ["melt and quench on the learned potential PET-MAD-S 1.6, 4 runs (100 atoms): 3,130 to 3,321 s each on 4 vCPUs (Intel Xeon).", "r²SCAN+rVV10 relaxation in VASP, 6 runs (97 to 100 atoms): 308 to 1,126 s each on 16 vCPUs (AMD EPYC).", "r²SCAN response to a field in VASP, 4 runs (97 to 100 atoms): 614 to 1,057 s each on 16 vCPUs (AMD EPYC, Intel Xeon).", "r²SCAN+rVV10 force constants in VASP, 4 runs (97 to 100 atoms): 489 to 650 s each on 16 vCPUs (AMD EPYC, Intel Xeon).", "r²SCAN+rVV10 elastic constants in VASP, 6 runs (97 to 100 atoms): 659 to 1,119 s each on 16 vCPUs (AMD EPYC, Intel Xeon).", "HSE06 levels in VASP, 4 runs (97 to 100 atoms): 71 to 108 s each on 16 vCPUs (AMD EPYC, Intel Xeon).", "r²SCAN optical spectrum in VASP, 4 runs (97 to 100 atoms): 251 to 524 s each on 16 vCPUs (AMD EPYC, Intel Xeon).", "melt and quench on the learned potential PET-MAD-S 1.6 (with VASP's single points, to correct its pressure), 2 runs (97 atoms): 5,460 to 5,465 s each on 4 vCPUs (AMD EPYC)."]}